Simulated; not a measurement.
{"material": "amorphous SiO₂/largely crystalline HfO₂ with an oxide layer of 75% Sr and 25% Y", "family": "dipole layers between amorphous silica and largely crystalline hafnia", "design": {"dopant": "Y", "codopant": "Sr", "share": 75}, "added_cations_1e14_per_cm2": {"Sr": 5.44, "Y": 1.81}, "method": "Learned potentials made this structure. NEP89 quenched the two films, and PET-MAD relaxed them, and then, with every mass set to 25 u, melted the middle of the stack at 5000 K, held it at 3200 K for 4.5 ps, cooled it to 1400 K in 9 ps and then to 100 K, and relaxed it. r²SCAN at 500 eV (PAW, Γ point, dipole correction) then relaxed it for up to 12 steps, towards 0.12 eV/Å. Atoms tagged 0 stayed where the potentials put them, and those tagged 2 moved as one body. The undoped stacks' and crystalline oxides' values were calculated beforehand in the DFT code, with the same PAW files. A threshold shift is the vacuum step of a blank, which is the same stack with a layer of HfO₂, less this stack's.", "check_against_measurements": "This method missed its check: for six elements, differences between mean shifts were 0.32 V off, where 0.25 was allowed and predicting no change gives 0.44. That supports a large change's direction, and not its size. The other quantities are unchecked. Measured with Sr alone, in other stacks: the most negative of five caps of unknown dose (Kirsch et al., Applied Physics Letters, 2008), whose shifts were 0.25 to 0.6 V in size (Sivasubramani et al., VLSI Symposium 2007). Measured with Y alone, in other stacks: −0.14 V for 0.1 nm of its oxide, and −0.22 V for 0.7 nm (Zheng et al., IEEE Transactions on Electron Devices, 2022).", "limits": "There is no silicon channel, gate metal or fixed charge, and the layer was put at the interface by hand. The potentials have no explicit long-range electrostatics. PET-MAD's energies favour large dipoles more than r²SCAN's do, so it probably exaggerates differences between layers. The slab's free faces can set its gap. The melt's height is fixed by an assumed volume for each oxide, which the added thickness mostly repeats.", "note": "This is one small glass. Its step scatters from glass to glass by 0.6 to 1.2 V, depending on the layer, so only the mean of many is a prediction. A state's shares are as the DFT code divides it among the atoms, and another division would give other shares.", "zero_of_the_shifts": "The blank only adds HfO₂ to HfO₂, which should shift nothing, yet its vacuum step lies 0.26 ± 0.05 V from that of the stack with no layer, for an unknown cause. So the zero of these shifts is unsure by about that much, and those from the blank were mostly more negative than the measured ones.", "threshold_shift_of_all_cells_V": {"mean": -1.021, "standard_error": 0.069, "cells": 126, "mean_from_the_stack_with_no_layer": -0.76}, "r2SCAN": {"vacuum_step_hafnia_less_silica_eV": -1.254, "slab_gap_eV": 3.906, "highest_filled_state_shares": {"O": 0.96, "Si": 0.02, "Hf": 0.0, "Y": 0.01, "Sr": 0.01}, "lowest_empty_state_shares": {"O": 0.45, "Si": 0.01, "Hf": 0.51, "Y": 0.01, "Sr": 0.03}, "threshold_shift_V": -0.334, "largest_force_left_eV_per_angstrom": 0.094, "dopants": {"Sr": {"effective_coordination_number": 4.75, "oxygen_bond_angstrom": 2.528, "share_of_its_oxygens_on_Si": 0.65, "share_of_its_oxygens_on_Hf": 0.57}, "Y": {"effective_coordination_number": 5.14, "oxygen_bond_angstrom": 2.264, "share_of_its_oxygens_on_Si": 0.6, "share_of_its_oxygens_on_Hf": 0.6}}, "Si_O_Si_bridges": 39, "oxygens_on_one_Si": 18, "O_O_bonds": 0}, "structure_from_the_learned_potentials": {"cell_angstrom": [10.5, 10.5, 29.0], "elements": "O Si O O Si O O O O O O O Si Si O O Si Si O O Si O O O O O O Si Si O Si Si O Si Si Si O Si O O O Si Si O O O O O Si Si O O Si Si O O O O O O Si O O O O Si O O O O Si O O O O Hf O O Hf O O O O O O O Hf O O O O O O Hf O O O O Hf O O O Hf Hf O O Hf Hf O O O O O O O O Hf O Hf O Hf Hf O Hf O Hf O Hf O Hf Hf O Hf O O Hf O Hf Hf O O Hf O Hf O O O O Y O Sr Y O O Sr Sr O O Sr Sr Sr", "tags": "11101010001001110000010010011111101100010101111100010010000101001011001012222211221111222121212211221211112221111112122212222121211121212221121111111111111111111", "positions_angstrom": [[2.134, 4.802, 10.273], [2.787, 6.492, 16.804], [8.056, 1.115, 9.497], [10.174, 3.996, 5.156], [4.703, 2.058, 11.152], [6.128, 1.006, 5.633], [4.744, 5.298, 9.995], [4.032, 7.667, 8.257], [0.287, 7.834, 7.471], [8.171, 8.088, 7.821], [8.171, 2.398, 11.8], [9.475, 1.37, 5.547], [5.433, 10.312, 6.528], [3.512, 4.354, 9.521], [9.852, 8.466, 9.811], [0.057, 6.198, 11.071], [9.619, 8.668, 8.221], [2.504, 10.096, 6.789], [2.319, 4.42, 5.534], [2.261, 8.677, 5.987], [0.765, 8.012, 5.927], [6.797, 6.994, 9.87], [1.303, 0.606, 6.416], [10.314, 9.224, 5.316], [7.339, 7.008, 15.701], [5.412, 8.695, 6.21], [7.575, 3.194, 5.457], [7.148, 3.559, 12.253], [0.455, 3.024, 13.493], [3.73, 2.872, 10.152], [8.42, 7.417, 16.761], [8.622, 0.973, 11.073], [10.224, 3.986, 9.672], [4.936, 7.294, 6.953], [6.006, 5.891, 10.872], [0.604, 4.688, 10.81], [6.409, 2.52, 7.76], [6.594, 1.3, 8.821], [6.242, 6.45, 7.4], [7.754, 10.358, 11.902], [8.523, 5.543, 8.379], [0.522, 7.696, 10.674], [10.264, 0.127, 6.2], [10.205, 0.712, 11.228], [7.356, 4.135, 13.72], [3.947, 6.263, 17.945], [5.59, 6.712, 12.171], [6.884, 0.102, 19.416], [9.132, 2.937, 5.864], [0.816, 5.0, 5.788], [6.099, 10.469, 8.01], [3.546, 9.193, 10.619], [6.217, 2.586, 6.134], [9.75, 4.507, 8.253], [0.23, 3.938, 12.157], [9.269, 3.171, 7.468], [0.504, 5.069, 7.386], [4.152, 6.164, 6.076], [0.719, 6.55, 5.223], [1.727, 2.1, 13.023], [3.755, 4.588, 6.307], [2.359, 10.084, 13.95], [2.544, 9.824, 8.381], [3.454, 4.271, 7.87], [1.794, 7.574, 9.672], [7.463, 6.754, 8.392], [9.979, 7.774, 16.259], [7.113, 4.727, 11.101], [3.888, 0.28, 6.387], [4.923, 3.544, 5.808], [3.035, 8.532, 9.261], [9.679, 10.195, 7.663], [5.516, 2.385, 18.631], [2.786, 2.496, 21.824], [0.06, 2.488, 22.019], [4.19, 7.737, 22.315], [2.818, 0.739, 23.776], [8.069, 0.74, 23.776], [5.398, 4.689, 18.495], [1.636, 4.047, 19.719], [0.054, 5.984, 22.024], [8.063, 4.239, 23.79], [0.394, 3.436, 17.319], [8.582, 2.547, 18.312], [1.45, 1.375, 19.342], [1.502, 6.25, 17.822], [9.436, 4.235, 22.315], [2.814, 4.236, 23.785], [0.379, 0.733, 23.834], [3.75, 0.68, 20.23], [2.777, 5.982, 21.827], [6.849, 4.154, 19.847], [8.027, 5.982, 21.829], [8.053, 5.782, 19.738], [8.036, 2.498, 21.829], [0.06, 9.483, 22.016], [2.588, 7.842, 15.967], [9.144, 7.658, 20.11], [1.527, 2.487, 23.407], [8.066, 7.735, 23.78], [1.394, 7.708, 19.926], [5.625, 7.742, 23.844], [2.665, 6.104, 19.764], [5.298, 2.229, 16.494], [3.996, 7.553, 20.272], [6.986, 1.68, 15.77], [4.19, 4.239, 22.314], [6.778, 2.49, 23.412], [5.306, 9.487, 22.023], [4.302, 0.503, 15.791], [3.002, 9.476, 18.22], [8.948, 6.201, 17.88], [0.093, 9.558, 18.705], [9.456, 4.327, 20.199], [3.938, 1.01, 12.118], [0.375, 7.736, 23.839], [7.306, 2.121, 19.686], [5.63, 0.739, 23.837], [9.442, 7.733, 22.312], [5.622, 4.239, 23.843], [8.598, 9.667, 19.587], [4.195, 0.74, 22.311], [2.814, 7.735, 23.782], [6.774, 5.988, 23.415], [5.311, 2.491, 22.022], [3.333, 1.402, 14.097], [5.303, 5.99, 22.028], [2.049, 9.885, 19.81], [2.784, 9.486, 21.826], [10.497, 2.871, 19.162], [0.038, 7.574, 18.417], [3.422, 3.253, 17.678], [1.526, 9.483, 23.407], [8.085, 8.657, 17.819], [8.036, 9.486, 21.827], [3.158, 2.564, 19.603], [0.372, 4.234, 23.841], [9.446, 0.735, 22.309], [6.776, 9.487, 23.409], [9.289, 0.952, 20.216], [4.112, 3.039, 14.984], [1.522, 5.983, 23.411], [6.402, 6.424, 18.863], [2.022, 3.508, 16.182], [6.036, 4.222, 16.683], [1.891, 1.625, 15.662], [5.627, 1.215, 10.126], [0.837, 8.412, 12.077], [1.698, 10.462, 11.868], [5.587, 2.967, 12.153], [5.626, 5.56, 14.562], [2.373, 10.022, 16.208], [2.895, 5.38, 15.661], [4.096, 4.405, 20.144], [8.572, 3.588, 15.956], [8.247, 0.464, 14.204], [9.758, 2.202, 14.158], [0.846, 4.209, 14.579], [5.868, 9.076, 11.166], [0.968, 6.806, 14.217], [5.323, 8.693, 18.665]]}, "structure_after_r2SCAN": {"cell_angstrom": [10.5, 10.5, 29.0], "elements": "O Si O O Si O O O O O O O Si Si O O Si Si O O Si O O O O O O Si Si O Si Si O Si Si Si O Si O O O Si Si O O O O O Si Si O O Si Si O O O O O O Si O O O O Si O O O O Si O O O O Hf O O Hf O O O O O O O Hf O O O O O O Hf O O O O Hf O O O Hf Hf O O Hf Hf O O O O O O O O Hf O Hf O Hf Hf O Hf O Hf O Hf O Hf Hf O Hf O O Hf O Hf Hf O O Hf O Hf O O O O Y O Sr Y O O Sr Sr O O Sr Sr Sr", "tags": "11101010001001110000010010011111101100010101111100010010000101001011001012222211221111222121212211221211112221111112122212222121211121212221121111111111111111111", "positions_angstrom": [[2.152, 4.868, 10.222], [3.226, 6.83, 16.594], [8.072, 1.129, 9.469], [10.174, 3.996, 5.156], [4.773, 2.112, 11.136], [6.128, 1.006, 5.633], [4.746, 5.356, 9.976], [4.032, 7.667, 8.257], [0.287, 7.834, 7.471], [8.171, 8.088, 7.821], [8.248, 2.448, 11.755], [9.475, 1.37, 5.547], [5.433, 10.312, 6.528], [3.528, 4.396, 9.509], [9.86, 8.512, 9.812], [0.115, 6.295, 11.087], [9.619, 8.668, 8.221], [2.504, 10.096, 6.789], [2.319, 4.42, 5.534], [2.261, 8.677, 5.987], [0.765, 8.012, 5.927], [6.806, 7.04, 9.856], [1.303, 0.606, 6.416], [10.314, 9.224, 5.316], [7.834, 7.33, 15.47], [5.412, 8.695, 6.21], [7.575, 3.194, 5.457], [7.233, 3.622, 12.189], [0.719, 3.205, 13.437], [3.773, 2.932, 10.176], [8.907, 7.764, 16.531], [8.684, 1.019, 11.026], [10.231, 4.056, 9.684], [4.936, 7.294, 6.953], [6.019, 5.932, 10.834], [0.634, 4.784, 10.786], [6.409, 2.52, 7.76], [6.594, 1.3, 8.821], [6.242, 6.45, 7.4], [7.834, 10.42, 11.884], [8.523, 5.543, 8.379], [0.561, 7.792, 10.666], [10.264, 0.127, 6.2], [10.271, 0.792, 11.196], [7.514, 4.258, 13.611], [4.419, 6.605, 17.694], [5.631, 6.758, 12.139], [7.363, 0.455, 19.176], [9.132, 2.937, 5.864], [0.816, 5.0, 5.788], [6.099, 10.469, 8.01], [3.623, 9.213, 10.604], [6.217, 2.586, 6.134], [9.75, 4.507, 8.253], [0.279, 4.004, 12.107], [9.269, 3.171, 7.468], [0.504, 5.069, 7.386], [4.152, 6.164, 6.076], [0.719, 6.55, 5.223], [1.973, 2.297, 12.906], [3.755, 4.588, 6.307], [2.452, 10.299, 13.925], [2.544, 9.824, 8.381], [3.454, 4.271, 7.87], [1.822, 7.617, 9.668], [7.463, 6.754, 8.392], [10.472, 8.138, 16.055], [7.123, 4.756, 11.009], [3.888, 0.28, 6.387], [4.923, 3.544, 5.808], [3.073, 8.556, 9.263], [9.679, 10.195, 7.663], [5.916, 2.727, 18.454], [3.27, 2.88, 21.589], [0.545, 2.871, 21.784], [4.675, 8.121, 22.079], [3.303, 1.122, 23.54], [8.554, 1.123, 23.541], [5.846, 5.038, 18.268], [2.095, 4.397, 19.537], [0.538, 6.368, 21.788], [8.548, 4.622, 23.555], [0.807, 3.838, 17.151], [9.01, 2.897, 18.111], [1.924, 1.727, 19.082], [1.97, 6.584, 17.642], [9.921, 4.618, 22.08], [3.298, 4.62, 23.55], [0.864, 1.116, 23.599], [4.218, 1.049, 20.008], [3.262, 6.365, 21.592], [7.312, 4.519, 19.603], [8.512, 6.366, 21.594], [8.501, 6.154, 19.507], [8.521, 2.882, 21.594], [0.545, 9.866, 21.78], [3.018, 8.196, 15.804], [9.611, 8.051, 19.871], [2.012, 2.87, 23.172], [8.551, 8.119, 23.545], [1.851, 8.073, 19.739], [6.11, 8.126, 23.609], [3.153, 6.488, 19.545], [5.611, 2.509, 16.326], [4.489, 7.928, 20.027], [7.28, 1.879, 15.654], [4.674, 4.622, 22.079], [7.263, 2.874, 23.176], [5.791, 9.87, 21.788], [4.541, 0.766, 15.695], [3.459, 9.791, 18.043], [9.42, 6.567, 17.661], [0.603, 9.916, 18.388], [9.912, 4.714, 19.967], [4.063, 1.017, 12.083], [0.86, 8.119, 23.604], [7.74, 2.484, 19.475], [6.114, 1.122, 23.602], [9.926, 8.117, 22.076], [6.107, 4.622, 23.608], [9.083, 10.051, 19.32], [4.68, 1.124, 22.076], [3.299, 8.119, 23.547], [7.258, 6.371, 23.18], [5.796, 2.875, 21.786], [3.569, 1.596, 14.036], [5.788, 6.374, 21.793], [2.525, 10.255, 19.609], [3.269, 9.869, 21.591], [10.958, 3.237, 18.966], [0.516, 7.92, 18.218], [3.849, 3.651, 17.477], [2.011, 9.866, 23.172], [8.557, 9.023, 17.561], [8.521, 9.869, 21.592], [3.613, 2.933, 19.386], [0.857, 4.618, 23.606], [9.931, 1.118, 22.074], [7.261, 9.871, 23.174], [9.781, 1.318, 19.977], [4.37, 3.281, 14.824], [2.007, 6.366, 23.176], [6.869, 6.78, 18.597], [2.413, 3.848, 15.991], [6.432, 4.483, 16.469], [2.169, 1.935, 15.569], [5.645, 1.237, 10.111], [0.927, 8.573, 12.021], [1.809, 10.627, 11.842], [5.679, 2.995, 12.138], [5.954, 5.845, 14.46], [2.514, 10.318, 16.163], [3.282, 5.723, 15.436], [4.566, 4.784, 19.923], [8.903, 3.835, 15.781], [8.539, 0.635, 14.106], [10.062, 2.379, 14.16], [1.192, 4.454, 14.41], [5.93, 9.143, 11.202], [1.382, 7.165, 14.072], [5.79, 9.055, 18.34]]}, "run_times": ["melt and quench of 2 cells with the learned potential PET-MAD, 64 runs (161 atoms): 2,506 to 7,075 s each on 4 vCPUs (AMD EPYC, Intel Xeon).", "r²SCAN relaxation, 128 runs (161 atoms): 135 to 1,122 s each on 16 vCPUs (AMD EPYC, Intel Xeon).", "HSE06 single point, 4 runs (161 atoms): 545 to 1,214 s each on 16 vCPUs (AMD EPYC, Intel Xeon)."]}